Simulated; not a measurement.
{"material": "TiN(001) on Mo-ended Mo₃Si(001) (A15 structure)", "family": "metal films on silicides and a germanide", "design": {"metal": "TiN(001)", "substrate": "Mo3Si(001):Mo"}, "interface": "TiN(001) on Mo-ended Mo₃Si(001) (A15 structure)", "metal_structure": "rock salt", "model": "A clean film on a clean face, at 0 K. It is strained to a common cell with at least six of its atoms to a layer, and never to a smaller one or a multiple of that, even where the two lattices match, so it usually meets the face at many different sites. The work of adhesion is the work to part them, or twice the metal's surface energy if that is less. The contact angle follows from it by the Young–Dupré equation.", "method": "r²SCAN+rVV10 with PAW at 450 eV, in the DFT code. The learned potential PET-MAD searched for the face's reconstruction and the film's placing, and DFT relaxed the lowest that it found, with the ceramic's lower half held and the film's outer layers rigid. There is no dipole correction. Each material's crystal and surface energy, and an insulator's band edges, were calculated once beforehand, and aren't among this design's timed runs.", "check_against_measurements": {"summary": "No measurement of wetting was found for these crystals, so the values are unchecked. On insulating oxides and halides, the same method's changes were 0.73 J/m² off, against 0.84 for predicting none.", "properties": {}}, "known_limit": "The work to part is the strained film's, while the metal's surface energy is the unstrained one. The contact angle, the cap on the work of adhesion and any interface energy therefore mix the two, and may be biased where the strain changes the film's area by over 5%, as it does in this cell. The size of that bias wasn't calculated.", "warnings": ["This face's ending names its highest atoms, or an ionic crystal's highest cation, which needn't make up its whole outer plane.", "The film is perfectly ordered, and none of its elements is let gather at a face. Its contact angle is only formal."], "work_of_adhesion_J_per_m2": 2.32, "work_to_part_J_per_m2": 2.32, "work_to_part_before_sides_relax_J_per_m2": 3.17, "work_to_part_by_PET_MAD_J_per_m2": 1.59, "given_back_as_sides_relax_J_per_m2": {"film": 0.67, "ceramic": 0.18}, "contact_angle_degrees": 72, "metal_surface_energy_J_per_m2": 1.78, "ceramic_surface_energy_mean_of_both_faces_J_per_m2": 3.13, "first_layer_above_highest_ceramic_atom_angstrom": 1.79, "first_layer_to_nearest_ceramic_atom": {"N–Mo": {"least_angstrom": 2.28, "mean_angstrom": 2.5, "film_atoms": 5, "film_atoms_near_the_least": 4, "near_means_within_angstrom": 0.35}, "N–Si": {"least_angstrom": 3.2, "mean_angstrom": 3.56, "film_atoms": 5, "film_atoms_near_the_least": 2, "near_means_within_angstrom": 0.35}, "Ti–Mo": {"least_angstrom": 2.56, "mean_angstrom": 2.69, "film_atoms": 5, "film_atoms_near_the_least": 4, "near_means_within_angstrom": 0.35}, "Ti–Si": {"least_angstrom": 3.13, "mean_angstrom": 3.61, "film_atoms": 5, "film_atoms_near_the_least": 2, "near_means_within_angstrom": 0.35}}, "in_the_top_angstrom_of_a_cell_of_the_bare_face": "1 Mo and 1 Si", "area_angstrom2": 47.5, "film_principal_strains": [0.0318, 0.0318], "angle_as_laid_between_film_shortest_in_plane_bond_and_face_shortest_repeat_degrees": 26.6, "k_mesh": [4, 4, 1], "crystals": ["Mo₃Si is indexed in Pm-3n, with a = 4.874 Å, as DFT relaxed it. It started from the Crystallography Open Database's entry 1539541, which PET-MAD relaxed first."], "structure_relaxed_by_PET_MAD": {"cell_angstrom": [[4.874, 4.874, 0.0], [-4.874, 4.874, 0.0], [0.0, 0.0, 27.621]], "elements": ["Mo", "Mo", "Mo", "Mo", "Si", "Si", "Mo", "Mo", "Mo", "Mo", "Mo", "Mo", "Si", "Si", "Mo", "Mo", "Mo", "Mo", "Mo", "Mo", "Si", "Si", "Mo", "Mo", "Mo", "Mo", "Mo", "Mo", "Si", "Si", "Mo", "Mo", "Ti", "Ti", "Ti", "Ti", "Ti", "N", "N", "N", "N", "N", "Ti", "Ti", "Ti", "Ti", "Ti", "N", "N", "N", "N", "N", "Ti", "Ti", "Ti", "Ti", "Ti", "N", "N", "N", "N", "N", "Ti", "Ti", "Ti", "Ti", "Ti", "N", "N", "N", "N", "N"], "positions_angstrom": [[-3.638, 4.873, 5.65], [1.236, 4.873, 5.65], [-1.237, 4.875, 5.65], [3.637, 4.875, 5.65], [2.436, 2.437, 5.5], [2.436, 7.311, 5.5], [-0.0, 2.437, 6.526], [-0.0, 7.311, 6.526], [2.437, 3.648, 7.917], [-2.437, 3.648, 7.917], [-2.438, 6.1, 7.917], [2.437, 6.1, 7.917], [4.874, 4.874, 7.918], [-0.0, 4.874, 7.918], [-0.0, 2.437, 9.074], [-0.0, 7.311, 9.074], [-3.66, 4.876, 10.332], [1.216, 4.869, 10.329], [-1.219, 4.87, 10.333], [3.654, 4.877, 10.329], [-2.434, 7.311, 10.355], [-2.438, 2.44, 10.354], [0.0, 2.435, 11.544], [0.001, 7.309, 11.544], [2.428, 3.67, 12.726], [-2.423, 3.659, 12.73], [-2.451, 6.08, 12.731], [2.444, 6.07, 12.726], [-0.011, -0.02, 12.811], [0.008, 4.892, 12.81], [-0.0, 2.434, 14.036], [-0.0, 7.31, 14.023], [0.491, 9.057, 15.878], [-0.479, 5.555, 15.882], [3.125, 7.741, 15.876], [-2.431, 9.75, 15.735], [1.762, 11.756, 15.871], [1.327, 6.779, 15.81], [0.511, 3.769, 15.811], [-0.503, 10.847, 15.812], [-1.32, 7.843, 15.809], [2.443, 9.747, 15.871], [2.439, 9.748, 17.969], [1.421, 6.774, 17.902], [0.529, 3.842, 17.912], [-0.52, 10.773, 17.909], [-1.414, 7.846, 17.904], [0.492, 8.808, 17.917], [-0.479, 5.807, 17.918], [3.382, 7.79, 17.922], [-2.431, 9.745, 17.856], [1.506, 11.7, 17.919], [0.494, 8.77, 20.009], [-0.48, 5.846, 20.009], [3.419, 7.795, 20.009], [-2.43, 9.745, 20.009], [1.469, 11.695, 20.009], [1.469, 6.821, 20.009], [0.494, 3.896, 20.009], [-0.48, 10.72, 20.009], [-1.455, 7.795, 20.009], [2.444, 9.745, 20.009], [2.444, 9.745, 22.121], [1.469, 6.821, 22.121], [0.494, 3.896, 22.121], [-0.48, 10.72, 22.121], [-1.455, 7.795, 22.121], [0.494, 8.77, 22.121], [-0.48, 5.846, 22.121], [3.419, 7.795, 22.121], [-2.43, 9.745, 22.121], [1.469, 11.695, 22.121]]}, "structure_relaxed_by_DFT": {"cell_angstrom": [[4.874, 4.874, 0.0], [-4.874, 4.874, 0.0], [0.0, 0.0, 27.621]], "elements": ["Mo", "Mo", "Mo", "Mo", "Si", "Si", "Mo", "Mo", "Mo", "Mo", "Mo", "Mo", "Si", "Si", "Mo", "Mo", "Mo", "Mo", "Mo", "Mo", "Si", "Si", "Mo", "Mo", "Mo", "Mo", "Mo", "Mo", "Si", "Si", "Mo", "Mo", "Ti", "Ti", "Ti", "Ti", "Ti", "N", "N", "N", "N", "N", "Ti", "Ti", "Ti", "Ti", "Ti", "N", "N", "N", "N", "N", "Ti", "Ti", "Ti", "Ti", "Ti", "N", "N", "N", "N", "N", "Ti", "Ti", "Ti", "Ti", "Ti", "N", "N", "N", "N", "N"], "positions_angstrom": [[-3.638, 4.873, 5.65], [1.236, 4.873, 5.65], [-1.237, 4.875, 5.65], [3.637, 4.875, 5.65], [2.436, 2.437, 5.5], [2.436, 7.311, 5.5], [-0.0, 2.437, 6.526], [-0.0, 7.311, 6.526], [2.437, 3.648, 7.917], [-2.437, 3.648, 7.917], [-2.438, 6.1, 7.917], [2.437, 6.1, 7.917], [4.874, 4.874, 7.918], [-0.0, 4.874, 7.918], [0.0, 2.437, 9.074], [0.0, 7.311, 9.074], [-3.666, 4.876, 10.34], [1.216, 4.871, 10.358], [-1.207, 4.872, 10.34], [3.659, 4.877, 10.358], [-2.437, 7.305, 10.339], [-2.436, 2.443, 10.339], [0.001, 2.437, 11.542], [0.001, 7.311, 11.535], [2.442, 3.676, 12.736], [-2.426, 3.668, 12.72], [-2.446, 6.079, 12.721], [2.435, 6.071, 12.737], [0.007, -0.015, 12.806], [-0.004, 4.888, 12.807], [0.003, 2.436, 13.991], [0.002, 7.31, 13.983], [0.492, 9.044, 15.828], [-0.48, 5.576, 15.828], [3.131, 7.754, 15.809], [-2.43, 9.747, 15.654], [1.754, 11.74, 15.808], [1.328, 6.774, 15.767], [0.518, 3.786, 15.772], [-0.506, 10.833, 15.772], [-1.318, 7.846, 15.769], [2.443, 9.747, 15.847], [2.443, 9.748, 17.924], [1.426, 6.738, 17.847], [0.537, 3.828, 17.865], [-0.524, 10.791, 17.865], [-1.414, 7.883, 17.846], [0.495, 8.806, 17.857], [-0.483, 5.814, 17.857], [3.379, 7.796, 17.856], [-2.431, 9.747, 17.799], [1.507, 11.698, 17.856], [0.494, 8.772, 19.95], [-0.481, 5.848, 19.95], [3.418, 7.798, 19.95], [-2.43, 9.747, 19.95], [1.469, 11.697, 19.95], [1.469, 6.823, 19.95], [0.494, 3.898, 19.95], [-0.481, 10.722, 19.95], [-1.456, 7.798, 19.95], [2.444, 9.747, 19.95], [2.444, 9.747, 22.062], [1.469, 6.823, 22.062], [0.494, 3.898, 22.062], [-0.481, 10.722, 22.062], [-1.456, 7.798, 22.062], [0.494, 8.772, 22.062], [-0.481, 5.848, 22.062], [3.418, 7.798, 22.062], [-2.43, 9.747, 22.062], [1.469, 11.697, 22.062]]}, "run_times": ["search of a film's placings with PET-MAD (72 atoms): 46 s on 16 vCPUs (Intel Xeon).", "r²SCAN+rVV10 relaxation of a slab, 5 runs (32 to 72 atoms): 26 to 234 s each on 16 vCPUs (AMD EPYC, Intel Xeon)."]}